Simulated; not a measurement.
{"formula": "K2WCl2F4", "space_group": "C2/m", "property": "effective masses", "method": {"name": "r²SCAN+U without spin–orbit coupling or phonons, as the bare bands' conductivity masses, averaged over each edge's carriers at 300 K", "program": "The DFT code and BoltzTraP2 26.3.1"}, "notes": ["A carrier's mass is the harmonic mean over directions.", "The distance to the next band is the least at one k-point, among the states within 0.1 eV of the edge.", "Spin–orbit coupling on its heavy atoms can change the masses markedly.", "The moments are held in their order, which a real crystal may have lost at 300 K. Another order, even of nearly the same energy, can halve or double a heavy mass.", "Values are capped at 50 mₑ. A heavier mass is only rough, and the interpolation's noise can make it far too light.", "These masses can depend strongly on the U, and with the same U two codes differed by a quarter in one of our tests. Real carriers in such a crystal may hop as small polarons, which are left out.", "The remaining notes are on the crystal's structure and ground state.", "The gap in r²SCAN+U may be too narrow, but a U on Mo or W can also open a gap in a crystal that is really a metal.", "The magnetic orders were compared without spin–orbit coupling, which is strong on W, and can change which is lowest.", "r²SCAN+U can choose the wrong magnetic order, or give one to a crystal that really has none."], "caution": "Some of these results are doubtful; see the notes after them.", "structure": {"cell": {"a": 11.896, "b": 5.975, "c": 5.042, "beta": 93.68}, "sites": [["K", "4i", 0.362, 0, 0.3477], ["W", "2a", 0, 0, 0], ["Cl", "4i", 0.1869, 0, 0.8222], ["F", "8j", 0.0493, 0.2371, 0.2472]], "relaxed_in": "r²SCAN+U (U = 3 eV on W)", "starting_structure": "a calculated one from the Alexandria database"}, "values": {"electron_mass_mₑ": 14, "electron_masses_by_direction_mₑ": {"along b": 4.7, "along c": "over 50", "normal to the bc plane": "over 50"}, "electron_density_of_states_mass_mₑ": 13, "effective_density_of_conduction_states_at_300_K_per_cm3": 1.2e+21, "distance_to_the_next_conduction_band_of_its_spin_eV": 0.98, "hole_mass_mₑ": 24, "hole_masses_by_direction_mₑ": {"along b": 12, "along c": 25, "normal to the bc plane": "over 50"}, "hole_density_of_states_mass_mₑ": 11, "effective_density_of_valence_states_at_300_K_per_cm3": 8.9e+20, "distance_to_the_next_valence_band_of_its_spin_eV": 0.01}, "ground_state": {"method": "r²SCAN+U", "program": "dft", "energy_above_hull_meV_per_atom": 0, "magnetic_order": "antiferromagnetic", "kind_of_order_is_decided_in_this_method": false}, "notes_on_the_results": {"notes": ["Electrons: 4.67 mₑ along b, 330 along c and 9900 normal to the bc plane, with a harmonic mean of 13.8. Their density-of-states mass, with all bands and valleys, is 13.0 mₑ. At the edge's own wavevector, the next band of its spin lies 0.98 eV higher. Among the states within 0.1 eV of the edge, that vertical distance is no smaller.", "Holes: 12.4 mₑ along b, 24.9 along c and 300 normal to the bc plane, with a harmonic mean of 24.2. Their density-of-states mass, with all bands and valleys, is 10.8 mₑ. At the edge's own wavevector, the next band of its spin lies 0.17 eV lower. Among the states within 0.1 eV of the edge, that vertical distance falls to about 0.01 eV.", "The magnetic cell is twice as large as the crystal's primitive cell. That folds the bands, so the next band can be the same one, brought from another wavevector.", "The remaining notes are on the crystal's structure and ground state.", "The lowest calculated mixture of competing phases rests on the fitted energy of W, with which that metal's compounds are usually off by 0.1 eV for each of its atoms, and seldom by over 0.3. Alloys and other metal-rich compounds of W are left out in r²SCAN+U, and one of them might lower the mixture.", "The magnetic order is undecided, since the lowest states are too close to rank with confidence.", "The gap depends on the order: in r²SCAN+U and on the same k-points, another state, with a net moment of 2.0 μB per formula unit, has a gap that is 0.14 eV narrower."], "on_the_method": {"known_error": "We have no test on magnets or on bands as narrow as its electrons' and holes', whose masses depend strongly on the functional and the U, and whose real carriers often hop as small polarons."}}, "run_times": {"this_property": ["r²SCAN+U single point with band energies, 4 runs (18 atoms, 120 k-points, spin-polarised): from 13 s (bands at 53 k-points) to 44 s (bands at 320 k-points) on 16 vCPUs (AMD EPYC), summing to 1.9 min.", "BoltzTraP2, band interpolation and Boltzmann transport (18 atoms, 6 bands, 185 irreducible k-points): 4 s on 4 vCPUs (AMD EPYC).", "Together these used 31 vCPU-minutes."]}}